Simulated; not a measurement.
{"formula": "GeSi", "crystal": "ordered SiGe", "space_group": "F-43m", "property": "how much a point defect lowers the lattice thermal conductivity", "of": {"defect": "Zn on Ge's site", "site": "4a (0, 0, 0)", "charge": -2, "unpaired_electrons": 0, "guest's_distance_from_that_site_in_r²SCAN_Å": 0.0, "masses_amu": {"Zn": 65.4, "Ge": 72.6}, "1e20_per_cm3_as_percent_of_the_atoms": 0.21}, "series": ["Defects on Ge's site in ordered SiGe, at a charge of −2, as scatterers of heat", "Zn on Ge's site in ordered SiGe, at each charge, as a scatterer of heat", "Zn on Ge's site in different crystals, at a charge of −2, as a scatterer of heat"], "method": {"programs": "VASP 6.6.1 for the forces, phono3py 4.13 for three-phonon scattering and the Boltzmann equation, FourPhonon 1.3 for four-phonon scattering, and our own scripts for the sum over the three lowest branches, isotope scattering (by Tamura's formula), relaxations, force constants and T-matrix", "steps": ["The defect's spin and starting structure were taken from a separate search of ours in VASP, among several structures. By that search's energies in r²SCAN, set against HSE06's band edges, this is its stable charge for Fermi levels from 0.45 to 1.09 eV above the valence-band top, in a gap of 1.09 eV.", "It was relaxed in r²SCAN in supercells of 64 and 216 sites, and from r²SCAN's structure in HSE06 and in PBEsol in 64, each at that method's own lattice constants, in a uniform background charge. Since one k-point can distort a defect in the small supercell, r²SCAN relaxed it there with 4 symmetric ones, and the force that one alone then leaves was taken out of the other two methods' relaxations. Its distances and stretching constants are given for the large supercell in r²SCAN, and for the small one in the other two.", "In each of those, force constants were calculated for the guest and its first neighbours, and for any far-moved or spin-bearing atoms and their neighbours, by moves of ±0.02 Å, with symmetry used for equivalent atoms. In r²SCAN's small supercell that was done for the nearest 17 atoms, out to about the second neighbours, and every method takes the outer ones' part from there. HSE06 and PBEsol take the change from the small supercell to the large one from r²SCAN. Further out, to about 11 Å, the change in the force constants comes from the defect's strain and the pure crystal's third-order constants.", "Each phonon's rate of scattering is the T-matrix's, which holds to all orders for one defect in an endless crystal (after Mingo and others, 2010). It's averaged over the defect's orientations, multiplied by the concentration, and added to the phonon's other rates. A rate that is given for a frequency is a weighted mean over the phonons within about 12% of it, each scaled to it as the fourth power (or within about 20% and as the square, for the pure crystal's). So near a sharp resonance it can be far from the rate at that very frequency. Mass and bonds interfere, so their separate parts don't add up to the whole. A resonance here is a frequency at which one scattering channel's phase shift rises through an odd multiple of π/2, where that channel scatters as strongly as it can. It may be sharp or very broad, and is counted only if the shift goes on by at least 0.1π before it falls back. The shifts are found with the crystal's spectrum smoothed over about 0.2% of its highest frequency, so a resonance that needs a sharper feature of that spectrum, such as a flat band's edge, isn't counted. In 200 tests on coarser grids of frequencies and wavevectors, 96% gave the same result within 3%. In the others the lowest resonance moved by up to 60%, or was found on only one grid.", "The pure crystal was relaxed in each method, at 0 K and with no thermal expansion. HSE06's was relaxed in r²SCAN with the hybrid's change in the forces and stress added, as found in a supercell of 64 atoms.", "Its harmonic force constants come from moving each atom by ±0.02 Å, in r²SCAN in a supercell of 216 atoms. HSE06's and PBEsol's are those, plus the method's own difference from r²SCAN in 64 atoms. Each supercell has one k-point, away from Γ, and a cutoff of 420 eV. The host's Ge has its d shell in the PAW core. The dipoles' long-range part has VASP's Born charges in PBEsol, and the electronic permittivity in r²SCAN from our DFT code.", "Its third- and fourth-order constants were fitted to the forces in small, randomly shaken supercells, in r²SCAN and in PBEsol. HSE06 has no fit of its own. It takes r²SCAN's, with the third order multiplied by 1.01, the ratio of the two methods' cubic forces in one shaken supercell.", "The conductivity is the lattice's alone, with three-phonon, four-phonon and natural isotope scattering, and is a mean over directions unless one is named. Relaxation times were summed over a mesh of 29,791 wavevectors, except in the three lowest branches, which our own script summed over 6,000 distinct ones that crowd towards Γ. There the three- and four-phonon rates are interpolated, with the three-phonon ones near Γ calculated on meshes two and four times as fine. For longer waves than were calculated, both are taken to fall as the square of the frequency. What the full solution of the Boltzmann equation adds to the relaxation times' result was taken from a mesh of 9,261 wavevectors, and the tunnelling between branches was added."], "known_error": "This method missed our pass mark against measurements at 300 K. For 11 impurities that give few free carriers, r²SCAN's added thermal resistivity is typically off by a factor of 1.6, either way, where the mark was 1.5. The worst three are off by 2.5 to 3, and the conductivity itself typically by 22%. Of 21 pairs of their samples that differ clearly, 15 are in the right order. A twelfth impurity gave no result. It's much worse for dopants that give free carriers. For five in Si, 3C-SiC and GaN, the measured added resistivity is typically four times r²SCAN's, and can be far more, probably because the carriers' own scattering is left out. So these values aren't those of a crystal with that many free carriers. The change in the force constants is cut off beyond the nearest atoms, in every method alike. Against r²SCAN's own forces for a frozen sound wave, on ten dopants, that put the bonds' part of the scattering off by about 10% in the middle of the acoustic band, and by a typical factor of 1.5 (2.7 at worst) at the lowest frequencies tested, either way. Against published calculations of 12 defects, r²SCAN's added resistivity is within 40% for nine. For three shallow dopants it's about two to four times smaller than theirs, which we haven't explained."}, "results": {"r²SCAN": {"mean_conductivity_at_300_K_without_free_carriers_W_per_m_K": {"pure": 128, "1e17 per cm³": 128, "1e18 per cm³": 127, "1e19 per cm³": 121, "1e20 per cm³": 89.9, "1e21 per cm³": 42.1}, "defects_per_cm3_that_lower_it_by": {"a tenth": 2.1e+19, "half": 3.3e+20}, "with_1e20_defects_per_cm3": {"fall_at_300_K_percent": 30, "added_thermal_resistivity_at_300_K_m_K_per_kW": 3.3, "conductivity_at_300_K_with_part_of_the_scattering_W_per_m_K": {"the change of mass alone": 126, "the change of the bonds alone": 85.2}, "other_conductivities_W_per_m_K": {"at 200 K": {"pure": 194, "with_defects": 130}, "at 400 K": {"pure": 95.0, "with_defects": 70.0}, "at 600 K": {"pure": 61.1, "with_defects": 48.6}, "with boundaries that limit free paths to 20 nm, at 300 K": {"pure": 10.5, "with_defects": 9.09}, "with boundaries that limit free paths to 100 nm, at 300 K": {"pure": 29.5, "with_defects": 22.0}, "with boundaries that limit free paths to 1000 nm, at 300 K": {"pure": 73.1, "with_defects": 49.2}}, "below_which_half_of_the_heat_is_carried_by_relaxation_times_at_300_K": {"frequency_THz": {"pure": 2.1}, "free_path_nm": {"pure": 780}}, "mean_scattering_rates_of_phonons_at_300_K_per_ns": {"0.5 THz": {"by_the_defects": 0.0054, "by_their_mass_alone": 9.7e-05, "by_their_bonds_alone": 0.0053, "in_the_pure_crystal": 0.74}, "1 THz": {"by_the_defects": 0.084, "by_their_mass_alone": 0.0017, "by_their_bonds_alone": 0.085, "in_the_pure_crystal": 1.9}, "1.5 THz": {"by_the_defects": 0.45, "by_their_mass_alone": 0.0097, "by_their_bonds_alone": 0.48, "in_the_pure_crystal": 2.6}, "2 THz": {"by_the_defects": 2.0, "by_their_mass_alone": 0.041, "by_their_bonds_alone": 2.5, "in_the_pure_crystal": 4.0}, "3 THz": {"by_the_defects": 36, "by_their_mass_alone": 0.6, "by_their_bonds_alone": 46, "in_the_pure_crystal": 22}, "4 THz": {"by_the_defects": 28, "by_their_mass_alone": 1.2, "by_their_bonds_alone": 34, "in_the_pure_crystal": 33}}}, "lowest_resonance": "none up to 4.8 THz, below which over 90% of the pure crystal's heat is carried", "the_guest's_neighbours": [{"to": "4 Si", "distance_Å": 2.33, "stretching_constant_eV_per_Å2": 6.4}], "Ge's_neighbours_in_the_pure_crystal": [{"to": "4 Si", "distance_Å": 2.4, "stretching_constant_eV_per_Å2": 7.3}], "principal_stiffnesses_against_moving_that_atom_alone_eV_per_Å2": {"Zn": [9.6, 9.6, 9.6], "Ge in the pure crystal": [12.7, 12.7, 12.7]}}, "HSE06": {"mean_conductivity_at_300_K_without_free_carriers_W_per_m_K": {"pure": 133, "1e17 per cm³": 133, "1e18 per cm³": 132, "1e19 per cm³": 124, "1e20 per cm³": 87.2, "1e21 per cm³": 40.2}, "defects_per_cm3_that_lower_it_by": {"a tenth": 1.5e+19, "half": 2.5e+20}, "with_1e20_defects_per_cm3": {"fall_at_300_K_percent": 35, "added_thermal_resistivity_at_300_K_m_K_per_kW": 4.0, "conductivity_at_300_K_with_part_of_the_scattering_W_per_m_K": {"the change of mass alone": 131, "the change of the bonds alone": 82.9}, "other_conductivities_W_per_m_K": {"at 200 K": {"pure": 203, "with_defects": 127}, "at 400 K": {"pure": 99.5, "with_defects": 68.2}, "at 600 K": {"pure": 64.4, "with_defects": 48.1}, "with boundaries that limit free paths to 20 nm, at 300 K": {"pure": 10.7, "with_defects": 9.02}, "with boundaries that limit free paths to 100 nm, at 300 K": {"pure": 30.5, "with_defects": 21.2}, "with boundaries that limit free paths to 1000 nm, at 300 K": {"pure": 75.5, "with_defects": 46.5}}, "below_which_half_of_the_heat_is_carried_by_relaxation_times_at_300_K": {"frequency_THz": {"pure": 2.2}, "free_path_nm": {"pure": 810}}, "mean_scattering_rates_of_phonons_at_300_K_per_ns": {"0.5 THz": {"by_the_defects": 0.0065, "by_their_mass_alone": 9.4e-05, "by_their_bonds_alone": 0.0064, "in_the_pure_crystal": 0.68}, "1 THz": {"by_the_defects": 0.1, "by_their_mass_alone": 0.0016, "by_their_bonds_alone": 0.1, "in_the_pure_crystal": 1.9}, "1.5 THz": {"by_the_defects": 0.56, "by_their_mass_alone": 0.0094, "by_their_bonds_alone": 0.6, "in_the_pure_crystal": 2.6}, "2 THz": {"by_the_defects": 2.6, "by_their_mass_alone": 0.04, "by_their_bonds_alone": 3.2, "in_the_pure_crystal": 3.8}, "3 THz": {"by_the_defects": 51, "by_their_mass_alone": 0.59, "by_their_bonds_alone": 62, "in_the_pure_crystal": 22}, "4 THz": {"by_the_defects": 36, "by_their_mass_alone": 1.1, "by_their_bonds_alone": 40, "in_the_pure_crystal": 30}}}, "lowest_resonance": "none up to 4.9 THz, below which over 90% of the pure crystal's heat is carried", "the_guest's_neighbours": [{"to": "4 Si", "distance_Å": 2.34, "stretching_constant_eV_per_Å2": 6.5}], "Ge's_neighbours_in_the_pure_crystal": [{"to": "4 Si", "distance_Å": 2.4, "stretching_constant_eV_per_Å2": 7.7}], "principal_stiffnesses_against_moving_that_atom_alone_eV_per_Å2": {"Zn": [9.4, 9.4, 9.4], "Ge in the pure crystal": [13.1, 13.1, 13.1]}}, "PBEsol": {"mean_conductivity_at_300_K_without_free_carriers_W_per_m_K": {"pure": 107, "1e17 per cm³": 107, "1e18 per cm³": 107, "1e19 per cm³": 101, "1e20 per cm³": 74.7, "1e21 per cm³": 36.2}, "defects_per_cm3_that_lower_it_by": {"a tenth": 1.9e+19, "half": 3.3e+20}, "with_1e20_defects_per_cm3": {"fall_at_300_K_percent": 30, "added_thermal_resistivity_at_300_K_m_K_per_kW": 4.1, "conductivity_at_300_K_with_part_of_the_scattering_W_per_m_K": {"the change of mass alone": 106, "the change of the bonds alone": 71.5}, "other_conductivities_W_per_m_K": {"at 200 K": {"pure": 168, "with_defects": 110}, "at 400 K": {"pure": 77.5, "with_defects": 57.2}, "at 600 K": {"pure": 48.1, "with_defects": 38.8}, "with boundaries that limit free paths to 20 nm, at 300 K": {"pure": 9.7, "with_defects": 8.31}, "with boundaries that limit free paths to 100 nm, at 300 K": {"pure": 26.1, "with_defects": 19.1}, "with boundaries that limit free paths to 1000 nm, at 300 K": {"pure": 61.0, "with_defects": 40.5}}, "below_which_half_of_the_heat_is_carried_by_relaxation_times_at_300_K": {"frequency_THz": {"pure": 1.9}, "free_path_nm": {"pure": 840}}, "mean_scattering_rates_of_phonons_at_300_K_per_ns": {"0.5 THz": {"by_the_defects": 0.0085, "by_their_mass_alone": 0.00012, "by_their_bonds_alone": 0.0084, "in_the_pure_crystal": 0.9}, "1 THz": {"by_the_defects": 0.14, "by_their_mass_alone": 0.0021, "by_their_bonds_alone": 0.14, "in_the_pure_crystal": 2.1}, "1.5 THz": {"by_the_defects": 0.82, "by_their_mass_alone": 0.013, "by_their_bonds_alone": 0.9, "in_the_pure_crystal": 2.7}, "2 THz": {"by_the_defects": 7.7, "by_their_mass_alone": 0.071, "by_their_bonds_alone": 11, "in_the_pure_crystal": 7.5}, "3 THz": {"by_the_defects": 42, "by_their_mass_alone": 1.0, "by_their_bonds_alone": 45, "in_the_pure_crystal": 34}, "4 THz": {"by_the_defects": 38, "by_their_mass_alone": 1.2, "by_their_bonds_alone": 42, "in_the_pure_crystal": 35}}}, "lowest_resonance": "none up to 4.4 THz, below which over 90% of the pure crystal's heat is carried", "the_guest's_neighbours": [{"to": "4 Si", "distance_Å": 2.32, "stretching_constant_eV_per_Å2": 6.6}], "Ge's_neighbours_in_the_pure_crystal": [{"to": "4 Si", "distance_Å": 2.41, "stretching_constant_eV_per_Å2": 7.2}], "principal_stiffnesses_against_moving_that_atom_alone_eV_per_Å2": {"Zn": [9.4, 9.4, 9.4], "Ge in the pure crystal": [12.0, 12.0, 12.0]}}}, "agreement": "At 300 K, 1e20 of these defects per cm³ lower the mean conductivity by 30% in r²SCAN, 35% in HSE06 and 30% in PBEsol. So the methods roughly agree on the added resistivity, whose largest value is 1.23 times the smallest. Beside that of the Ge that it replaces, the guest's mean stiffness is 25% lower in r²SCAN, 28% lower in HSE06 and 22% lower in PBEsol. In every method the change of the bonds alone scatters more than that of mass. None of them has a resonance in the range that was searched.", "structure": {"host": {"cell_in_Å": {"r²SCAN": {"a": 5.553}, "HSE06": {"a": 5.546}, "PBEsol": {"a": 5.56}}, "sites_in_r²SCAN": [["Ge", "4a", 0.0, 0.0, 0.0], ["Si", "4c", 0.25, 0.25, 0.25]], "starting_structure": "a calculated one from the Materials Project"}, "the_guest's_place_in_r²SCAN_as_fractions_of_the_cell": [0.001, 0.001, 0.999], "nearby_atoms_in_r²SCAN_in_Å_from_the_guest_with_x_along_a_and_y_in_the_plane_of_a_and_b": [["Zn", 0.0, 0.0, 0.0], ["Si", 1.34, 1.34, 1.36], ["Si", -1.35, -1.35, 1.35], ["Si", -1.36, 1.34, -1.34], ["Si", 1.34, -1.36, -1.34], ["Ge", 2.76, 2.76, 0.04], ["Ge", -0.04, 2.76, -2.76], ["Ge", 2.76, -0.04, -2.76], ["Ge", -2.77, -2.77, 0.03], ["Ge", -2.77, 0.03, -2.77], ["Ge", 2.77, 0.03, 2.77], ["Ge", -0.03, -2.77, 2.76], ["Ge", 2.77, -2.77, -0.03], ["Ge", 0.03, -2.77, -2.77], ["Ge", -2.77, 2.77, -0.03], ["Ge", -2.77, -0.03, 2.76], ["Ge", 0.03, 2.77, 2.77]]}, "notes": {"on all the methods": ["These values are for this defect alone, spread at random, with no clusters or precipitates. The higher concentrations may be far more than the crystal can dissolve.", "A charged defect comes with free carriers or with other defects that balance its charge, and their own scattering is left out, as is any heat that carriers conduct. For a shallow dopant, the free carriers can scatter more than the dopant does.", "Spin–orbit coupling is left out.", "In r²SCAN, the added resistivity at 1e20 per cm³ changes by 0.89% without the finest mesh of wavevectors, by relaxation times, and by 5.8% if the second neighbours' own force constants come from the strain alone.", "The real material's atoms are disordered, which scatters phonons strongly. This ordered model conducts much better, so a defect lowers its conductivity by a larger share.", "The pure crystal's own force constants and scattering rates were calculated once beforehand, in 105 core-hours, which the runs below leave out.", "VASP prints its BRMIX warning once in a charged cell's first, rough run, since that starts from neutral atoms' density. That one is harmless."]}, "run_times": ["r²SCAN relaxation in VASP, 2 runs (64 to 216 atoms): 430 to 1,377 s each on 32 vCPUs (AMD EPYC, Intel Xeon).", "r²SCAN relaxation in VASP (64 atoms): 154 s on 16 vCPUs (AMD EPYC).", "r²SCAN force constants in VASP (64 atoms): 539 s on 16 vCPUs (Intel Xeon).", "the change in the force constants, and the supercell's stability, 4 runs: 1 to 2 s each on 4 vCPUs (AMD EPYC).", "r²SCAN force constants in VASP, 2 runs (216 atoms): 814 to 2,452 s each on 32 vCPUs (AMD EPYC, Intel Xeon).", "the T-matrix, and the Boltzmann equation in phono3py, 3 runs: 291 to 483 s each on 16 vCPUs (AMD EPYC, Intel Xeon).", "the scattering's phase shifts, for any resonances, 3 runs: 75 to 100 s each on 16 vCPUs (AMD EPYC, Intel Xeon).", "HSE06 relaxation in VASP (64 atoms): 370 s on 16 vCPUs (AMD EPYC).", "HSE06 force constants in VASP (64 atoms): 1,081 s on 16 vCPUs (AMD EPYC).", "PBEsol relaxation in VASP (64 atoms): 44 s on 16 vCPUs (Intel Xeon).", "PBEsol force constants in VASP (64 atoms): 149 s on 16 vCPUs (AMD EPYC)."]}